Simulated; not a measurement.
{"material": "amorphous SiO₂/largely crystalline HfO₂ with an oxide layer of 50% La and 50% Pa", "family": "dipole layers between amorphous silica and largely crystalline hafnia", "design": {"dopant": "La", "codopant": "Pa", "share": 50}, "added_cations_1e14_per_cm2": {"La": 3.63, "Pa": 3.63}, "method": "Learned potentials made this structure. NEP89 quenched the two films, and PET-MAD relaxed them, and then, with every mass set to 25 u, melted the middle of the stack at 5000 K, held it at 3200 K for 4.5 ps, cooled it to 1400 K in 9 ps and then to 100 K, and relaxed it. r²SCAN at 500 eV (PAW, Γ point, dipole correction) then relaxed it for up to 12 steps, towards 0.12 eV/Å. Atoms tagged 0 stayed where the potentials put them, and those tagged 2 moved as one body. The undoped stacks' and crystalline oxides' values were calculated beforehand in the DFT code, with the same PAW files. A threshold shift is the vacuum step of a blank, which is the same stack with a layer of HfO₂, less this stack's.", "check_against_measurements": "This method missed its check: for six elements, differences between mean shifts were 0.32 V off, where 0.25 was allowed and predicting no change gives 0.44. That supports a large change's direction, and not its size. The other quantities are unchecked. No measured shift was compared for Pa.", "limits": "There is no silicon channel, gate metal or fixed charge, and the layer was put at the interface by hand. The potentials have no explicit long-range electrostatics. PET-MAD's energies favour large dipoles more than r²SCAN's do, so it probably exaggerates differences between layers. The slab's free faces can set its gap. The melt's height is fixed by an assumed volume for each oxide, which the added thickness mostly repeats.", "note": "This is one small glass. Its step scatters from glass to glass by 0.6 to 1.2 V, depending on the layer, so only the mean of many is a prediction. A state's shares are as the DFT code divides it among the atoms, and another division would give other shares.", "zero_of_the_shifts": "The blank only adds HfO₂ to HfO₂, which should shift nothing, yet its vacuum step lies 0.26 ± 0.05 V from that of the stack with no layer, for an unknown cause. So the zero of these shifts is unsure by about that much, and those from the blank were mostly more negative than the measured ones.", "threshold_shift_of_all_cells_V": {"mean": -0.387, "standard_error": 0.07, "cells": 128, "mean_from_the_stack_with_no_layer": -0.122}, "r2SCAN": {"vacuum_step_hafnia_less_silica_eV": -1.155, "slab_gap_eV": 2.354, "highest_filled_state_shares": {"Si": 0.0, "O": 0.93, "Hf": 0.07, "La": 0.0, "Pa": 0.0}, "lowest_empty_state_shares": {"Si": 0.0, "O": 0.11, "Hf": 0.01, "La": 0.0, "Pa": 0.88}, "threshold_shift_V": -0.629, "largest_force_left_eV_per_angstrom": 0.111, "dopants": {"La": {"effective_coordination_number": 5.61, "oxygen_bond_angstrom": 2.428, "share_of_its_oxygens_on_Si": 0.35, "share_of_its_oxygens_on_Hf": 0.5}, "Pa": {"effective_coordination_number": 5.75, "oxygen_bond_angstrom": 2.2, "share_of_its_oxygens_on_Si": 0.18, "share_of_its_oxygens_on_Hf": 0.68}}, "Si_O_Si_bridges": 45, "oxygens_on_one_Si": 7, "O_O_bonds": 0}, "structure_from_the_learned_potentials": {"cell_angstrom": [10.5, 10.5, 30.0], "elements": "Si Si Si O O Si O Si O O O O O Si O Si O Si O O O Si O O Si O O O O O Si Si Si O Si Si O Si O O O O Si O Si O O O O O Si Si O O O Si Si O O O Si O O Si O O O O O O O O O O Hf O Hf Hf Hf O O Hf O O O O O O Hf Hf O Hf Hf O O Hf Hf O O Hf Hf Hf O O O Hf O Hf O Hf Hf O O O O O Hf O O Hf O O O O O O O O O O Hf O O O O O Hf O O Hf O O O Hf O La La O O La O La O Pa Pa O O O O O O Pa O Pa O O O O", "tags": "011111111000010101011101111100100011001111100111110000000001000010010111211122221121122112212122121221212111221211121122111121211211222121222221111111111111111111111111", "positions_angstrom": [[6.223, 4.49, 6.692], [6.056, 4.75, 9.672], [8.319, 3.56, 11.109], [3.951, 2.884, 12.61], [0.484, 0.443, 13.269], [1.346, 5.518, 11.184], [0.927, 4.857, 9.768], [10.056, 4.25, 13.637], [0.351, 3.088, 14.397], [4.187, 0.811, 6.041], [7.568, 8.087, 6.143], [6.368, 3.982, 8.22], [7.666, 4.291, 5.944], [5.296, 6.858, 13.325], [9.73, 7.758, 7.624], [4.29, 1.368, 12.117], [4.166, 2.169, 8.235], [7.2, 0.86, 11.931], [9.373, 4.705, 7.878], [9.955, 4.362, 19.86], [3.166, 0.541, 12.96], [1.819, 10.136, 12.8], [4.89, 8.663, 6.496], [9.337, 8.995, 13.949], [9.516, 0.119, 13.93], [5.286, 6.175, 9.844], [5.491, 9.036, 10.316], [7.892, 9.472, 17.24], [3.679, 10.112, 8.335], [10.27, 10.38, 7.352], [6.873, 9.523, 9.398], [9.988, 9.17, 8.365], [6.169, 7.696, 6.952], [6.127, 0.39, 8.517], [4.739, 7.626, 10.393], [4.234, 4.319, 11.922], [9.416, 6.224, 5.594], [9.2, 7.764, 6.089], [9.546, 3.249, 10.114], [2.865, 5.111, 11.565], [9.494, 5.299, 14.761], [0.509, 5.155, 12.582], [1.782, 8.408, 10.23], [8.571, 9.499, 9.042], [10.389, 3.931, 8.891], [3.212, 7.8, 9.82], [7.394, 10.231, 10.877], [7.47, 4.805, 10.506], [1.09, 7.132, 11.072], [4.639, 7.358, 14.724], [9.216, 4.729, 6.248], [3.746, 9.859, 6.715], [6.428, 7.874, 8.575], [5.076, 3.48, 6.086], [2.205, 9.547, 6.174], [0.645, 10.102, 6.018], [0.906, 2.618, 6.349], [0.977, 9.071, 8.986], [0.717, 1.18, 5.546], [5.041, 3.867, 10.598], [3.995, 2.358, 6.615], [5.842, 6.102, 6.654], [2.51, 2.918, 6.223], [4.596, 0.791, 8.998], [4.2, 1.073, 10.548], [0.59, 2.769, 7.969], [10.373, 3.712, 5.672], [1.752, 9.628, 11.292], [10.183, 8.895, 5.323], [6.875, 7.184, 13.51], [5.735, 0.911, 12.679], [5.098, 5.175, 13.068], [9.787, 4.554, 22.855], [6.356, 9.885, 15.198], [9.076, 5.751, 16.934], [2.436, 8.664, 19.45], [1.038, 0.419, 23.148], [6.287, 8.328, 24.244], [2.783, 3.081, 24.247], [6.287, 9.801, 22.855], [1.944, 7.165, 16.181], [8.825, 3.086, 18.631], [6.286, 1.829, 22.662], [1.092, 0.579, 21.072], [4.674, 5.735, 20.985], [4.535, 1.784, 24.62], [1.037, 1.789, 24.62], [4.525, 0.752, 20.893], [6.276, 4.768, 19.822], [9.786, 3.083, 24.247], [2.788, 9.804, 22.861], [9.631, 6.342, 20.449], [6.284, 3.08, 24.246], [7.706, 1.262, 18.652], [1.037, 7.037, 24.62], [9.79, 8.332, 24.249], [4.274, 9.786, 19.111], [2.787, 1.832, 22.661], [5.918, 6.63, 18.951], [4.536, 0.417, 23.146], [4.534, 5.666, 23.14], [6.453, 1.501, 20.442], [6.29, 7.078, 22.658], [2.709, 6.06, 18.737], [8.033, 1.785, 24.618], [8.435, 9.842, 19.253], [4.943, 4.316, 16.519], [2.546, 1.647, 20.59], [8.038, 7.034, 24.614], [1.036, 5.671, 23.144], [6.359, 7.693, 20.592], [1.033, 4.231, 24.673], [6.322, 9.544, 19.59], [1.357, 10.117, 16.393], [5.37, 0.636, 17.701], [4.535, 4.226, 24.668], [1.248, 4.624, 18.824], [1.109, 6.152, 20.932], [9.793, 1.834, 22.663], [2.787, 8.33, 24.247], [4.475, 8.409, 20.743], [5.193, 3.105, 19.278], [7.708, 5.8, 21.008], [8.018, 0.404, 21.016], [8.035, 4.227, 24.669], [2.143, 3.473, 20.084], [9.789, 9.804, 22.86], [8.406, 8.042, 20.173], [7.795, 4.88, 18.335], [6.286, 4.551, 22.855], [2.999, 7.007, 20.538], [10.242, 4.169, 17.271], [4.538, 7.032, 24.613], [2.785, 7.081, 22.66], [9.797, 7.083, 22.661], [3.041, 0.934, 18.711], [8.035, 5.666, 23.142], [10.29, 6.557, 18.503], [2.784, 4.554, 22.858], [8.036, 0.416, 23.147], [4.539, 9.474, 24.672], [8.035, 9.476, 24.672], [1.039, 9.48, 24.677], [7.139, 0.893, 16.617], [9.669, 7.568, 16.167], [4.324, 6.499, 16.977], [6.636, 3.913, 15.04], [2.181, 3.507, 17.345], [2.92, 1.584, 15.808], [0.603, 7.289, 14.273], [10.336, 9.503, 18.822], [3.867, 9.914, 15.314], [7.521, 3.194, 20.34], [4.131, 2.476, 17.365], [7.593, 8.257, 15.329], [4.057, 8.806, 17.352], [5.721, 1.965, 15.575], [8.316, 0.808, 13.102], [2.114, 8.946, 13.833], [7.99, 2.802, 16.63], [7.33, 2.312, 11.218], [1.104, 8.457, 17.659], [7.219, 6.299, 16.149], [0.722, 1.926, 16.288], [4.562, 7.458, 12.029], [9.359, 0.717, 15.435], [10.404, 1.778, 18.12], [8.8, 3.832, 12.667]]}, "structure_after_r2SCAN": {"cell_angstrom": [10.5, 10.5, 30.0], "elements": "Si Si Si O O Si O Si O O O O O Si O Si O Si O O O Si O O Si O O O O O Si Si Si O Si Si O Si O O O O Si O Si O O O O O Si Si O O O Si Si O O O Si O O Si O O O O O O O O O O Hf O Hf Hf Hf O O Hf O O O O O O Hf Hf O Hf Hf O O Hf Hf O O Hf Hf Hf O O O Hf O Hf O Hf Hf O O O O O Hf O O Hf O O O O O O O O O O Hf O O O O O Hf O O Hf O O O Hf O La La O O La O La O Pa Pa O O O O O O Pa O Pa O O O O", "tags": "011111111000010101011101111100100011001111100111110000000001000010010111211122221121122112212122121221212111221211121122111121211211222121222221111111111111111111111111", "positions_angstrom": [[6.223, 4.49, 6.692], [6.062, 4.71, 9.666], [8.316, 3.484, 11.047], [3.884, 2.829, 12.581], [0.562, 0.227, 13.223], [1.37, 5.471, 11.098], [0.966, 4.884, 9.66], [10.101, 4.037, 13.495], [0.36, 2.829, 14.197], [4.187, 0.811, 6.041], [7.568, 8.087, 6.143], [6.368, 3.982, 8.22], [7.666, 4.291, 5.944], [5.4, 6.727, 13.15], [9.73, 7.758, 7.624], [4.32, 1.333, 12.103], [4.166, 2.169, 8.235], [7.24, 0.803, 11.83], [9.373, 4.705, 7.878], [9.894, 4.015, 19.578], [3.266, 0.41, 12.931], [1.933, 9.989, 12.738], [4.89, 8.663, 6.496], [9.309, 8.805, 13.671], [9.527, -0.082, 13.748], [5.297, 6.128, 9.792], [5.383, 9.024, 10.232], [7.78, 9.106, 16.971], [3.679, 10.112, 8.335], [10.27, 10.38, 7.352], [6.842, 9.493, 9.373], [9.988, 9.17, 8.365], [6.169, 7.696, 6.952], [6.127, 0.39, 8.517], [4.716, 7.577, 10.306], [4.211, 4.239, 11.865], [9.416, 6.224, 5.594], [9.2, 7.764, 6.089], [9.614, 3.25, 10.135], [2.883, 5.074, 11.491], [9.612, 5.109, 14.61], [0.506, 4.986, 12.43], [1.806, 8.352, 10.174], [8.571, 9.499, 9.042], [10.389, 3.931, 8.891], [3.19, 7.677, 9.713], [7.325, 10.053, 10.906], [7.47, 4.751, 10.504], [1.11, 7.095, 11.072], [4.902, 7.276, 14.602], [9.216, 4.729, 6.248], [3.746, 9.859, 6.715], [6.428, 7.874, 8.575], [5.076, 3.48, 6.086], [2.205, 9.547, 6.174], [0.645, 10.102, 6.018], [0.906, 2.618, 6.349], [0.977, 9.071, 8.986], [0.717, 1.18, 5.546], [5.058, 3.797, 10.573], [3.995, 2.358, 6.615], [5.842, 6.102, 6.654], [2.51, 2.918, 6.223], [4.596, 0.791, 8.998], [4.205, 1.058, 10.542], [0.59, 2.769, 7.969], [10.373, 3.712, 5.672], [1.886, 9.583, 11.205], [10.183, 8.895, 5.323], [6.994, 6.967, 13.195], [5.814, 1.01, 12.633], [5.094, 5.072, 13.002], [9.761, 4.081, 22.553], [6.517, 9.687, 14.831], [9.133, 5.459, 16.692], [2.372, 8.272, 19.244], [1.012, -0.054, 22.846], [6.261, 7.854, 23.943], [2.757, 2.608, 23.945], [6.261, 9.328, 22.554], [1.901, 6.822, 15.892], [8.798, 2.739, 18.352], [6.261, 1.356, 22.36], [1.084, 0.113, 20.772], [4.668, 5.318, 20.68], [4.509, 1.311, 24.318], [1.011, 1.316, 24.318], [4.491, 0.341, 20.592], [6.257, 4.393, 19.492], [9.761, 2.61, 23.945], [2.762, 9.331, 22.559], [9.596, 5.97, 20.181], [6.258, 2.606, 23.945], [7.671, 0.887, 18.369], [1.011, 6.564, 24.319], [9.764, 7.859, 23.947], [4.238, 9.412, 18.877], [2.761, 1.358, 22.36], [5.859, 6.272, 18.65], [4.511, -0.056, 22.845], [4.509, 5.193, 22.838], [6.424, 1.125, 20.176], [6.264, 6.604, 22.356], [2.707, 5.669, 18.453], [8.007, 1.311, 24.316], [8.376, 9.454, 18.975], [4.966, 4.012, 16.365], [2.49, 1.24, 20.305], [8.012, 6.561, 24.312], [1.01, 5.198, 22.842], [6.32, 7.29, 20.319], [1.007, 3.758, 24.372], [6.272, 9.144, 19.297], [1.251, 9.821, 16.18], [5.305, 0.215, 17.385], [4.509, 3.752, 24.366], [1.216, 4.259, 18.589], [1.09, 5.707, 20.622], [9.767, 1.36, 22.361], [2.762, 7.857, 23.945], [4.447, 8.005, 20.482], [5.175, 2.685, 19.028], [7.663, 5.395, 20.697], [7.977, -0.011, 20.725], [8.009, 3.754, 24.367], [2.039, 3.068, 19.851], [9.763, 9.331, 22.558], [8.364, 7.652, 19.89], [7.784, 4.548, 18.023], [6.26, 4.078, 22.553], [2.978, 6.596, 20.262], [10.246, 3.832, 17.008], [4.512, 6.559, 24.312], [2.76, 6.608, 22.358], [9.772, 6.61, 22.359], [3.006, 0.564, 18.433], [8.01, 5.193, 22.84], [10.322, 6.235, 18.249], [2.758, 4.08, 22.556], [8.011, -0.057, 22.845], [4.513, 9.001, 24.37], [8.009, 9.003, 24.371], [1.013, 9.006, 24.375], [7.147, 0.57, 16.345], [9.658, 7.349, 15.948], [4.271, 6.18, 16.704], [6.648, 3.639, 14.836], [2.176, 3.101, 17.126], [2.892, 1.237, 15.605], [0.608, 7.116, 14.023], [10.262, 9.144, 18.496], [4.044, 9.657, 15.128], [7.491, 2.815, 20.038], [4.135, 2.134, 17.12], [7.635, 7.96, 15.066], [3.866, 8.458, 17.118], [5.657, 1.674, 15.411], [8.438, 0.766, 12.914], [2.24, 8.736, 13.683], [7.97, 2.48, 16.358], [7.381, 2.191, 11.004], [1.129, 8.138, 17.429], [7.291, 5.98, 15.83], [0.757, 1.565, 16.08], [4.567, 7.378, 11.948], [9.32, 0.428, 15.278], [10.374, 1.463, 17.892], [8.748, 3.684, 12.625]]}, "run_times": ["melt and quench of 2 cells with the learned potential PET-MAD, 64 runs (168 atoms): 1,933 to 6,230 s each on 4 vCPUs (AMD EPYC, Intel Xeon).", "r²SCAN relaxation, 128 runs (168 atoms): 371 to 2,107 s each on 16 vCPUs (AMD EPYC, Intel Xeon).", "HSE06 single point, 4 runs (168 atoms): 621 to 896 s each on 16 vCPUs (AMD EPYC, Intel Xeon)."]}